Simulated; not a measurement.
{"series": "Ag on Ga's site in different crystals, at a charge of −2, as a scatterer of heat", "what_changes": "the host, in order of its own conductivity", "about": "These values are gathered from the members' own records, and the series may have further members that aren't given here. A pair of members is compared in the methods that have both. The methods disagree on it if two put it in opposite orders, each by more than any stated margin, and it's otherwise too close to tell if one is within that margin. Signs are counted likewise. A percentage is null where the mean size is within the margin. Agreement between methods doesn't show that they're right.", "quantities": [{"quantity": "the thermal resistivity that 1e20 defects per cm³ add at 300 K, in m K/kW", "methods_and_checks": ["Each value is from VASP's force constants in that method, our T-matrix for one defect, and phono3py's Boltzmann equation, with our own sum over the three lowest branches. HSE06 and PBEsol take part of their force constants from r²SCAN, so the three aren't independent. Scattering by free carriers is left out, and for dopants that give them the measured added resistivity is typically four times r²SCAN's. For other impurities r²SCAN's is typically off by a factor of 1.6, either way. Both missed our pass mark of 1.5. Defects nearly always lower the conductivity, so the tally of signs says little here."], "members": [{"member": "GaAs", "r²SCAN": 17.2, "HSE06": 16.2, "PBEsol": 17.6}, {"member": "GaN", "r²SCAN": 7.02, "HSE06": 6.44, "PBEsol": 7.07}], "agreement": {"all methods": {"on_each_member's_sign": {"agree": 2, "disagree": 0}, "on_each_pair's_order": {"agree": 1, "disagree": 0}}, "HSE06 against r²SCAN": {"on_each_member's_sign": {"agree": 2, "disagree": 0}, "on_each_pair's_order": {"agree": 1, "disagree": 0}, "mean_difference": -0.79, "mean_absolute_difference_as_percent_of_the_mean_size": 6.5, "mean_absolute_difference_in_changes_between_members_as_percent_of_their_mean_size": 4.1}, "PBEsol against r²SCAN": {"on_each_member's_sign": {"agree": 2, "disagree": 0}, "on_each_pair's_order": {"agree": 1, "disagree": 0}, "mean_difference": 0.225, "mean_absolute_difference_as_percent_of_the_mean_size": 1.9, "mean_absolute_difference_in_changes_between_members_as_percent_of_their_mean_size": 3.4}}}, {"quantity": "the fall in the conductivity, as a mean over directions, at 300 K with 1e20 defects per cm³, in per cent", "methods_and_checks": ["Each value is from VASP's force constants in that method, our T-matrix for one defect, and phono3py's Boltzmann equation, with our own sum over the three lowest branches. HSE06 and PBEsol take part of their force constants from r²SCAN, so the three aren't independent. Scattering by free carriers is left out, and for dopants that give them the measured added resistivity is typically four times r²SCAN's. For other impurities r²SCAN's is typically off by a factor of 1.6, either way. Both missed our pass mark of 1.5. Defects nearly always lower the conductivity, so the tally of signs says little here."], "members": [{"member": "GaAs", "r²SCAN": 42.6, "HSE06": 43.3, "PBEsol": 39.4}, {"member": "GaN", "r²SCAN": 62.4, "HSE06": 60.2, "PBEsol": 61.0}], "agreement": {"margin": 1.0, "all methods": {"on_each_member's_sign": {"agree": 2, "disagree": 0}, "on_each_pair's_order": {"agree": 1, "disagree": 0}}, "HSE06 against r²SCAN": {"on_each_member's_sign": {"agree": 2, "disagree": 0}, "on_each_pair's_order": {"agree": 1, "disagree": 0}, "mean_difference": -0.75, "mean_absolute_difference_as_percent_of_the_mean_size": 2.8, "mean_absolute_difference_in_changes_between_members_as_percent_of_their_mean_size": 14.6}, "PBEsol against r²SCAN": {"on_each_member's_sign": {"agree": 2, "disagree": 0}, "on_each_pair's_order": {"agree": 1, "disagree": 0}, "mean_difference": -2.3, "mean_absolute_difference_as_percent_of_the_mean_size": 4.4, "mean_absolute_difference_in_changes_between_members_as_percent_of_their_mean_size": 9.1}}}, {"quantity": "the guest's mean stiffness against being moved alone, as a change in per cent from that of the atom that it replaces", "methods_and_checks": ["Each value is from VASP's force constants in that method, our T-matrix for one defect, and phono3py's Boltzmann equation, with our own sum over the three lowest branches. HSE06 and PBEsol take part of their force constants from r²SCAN, so the three aren't independent. Scattering by free carriers is left out, and for dopants that give them the measured added resistivity is typically four times r²SCAN's. For other impurities r²SCAN's is typically off by a factor of 1.6, either way. Both missed our pass mark of 1.5."], "members": [{"member": "GaAs", "r²SCAN": -36.0, "HSE06": -38.0, "PBEsol": -28.0}, {"member": "GaN", "r²SCAN": -67.0, "HSE06": -65.0, "PBEsol": -66.0}], "agreement": {"margin": 2.0, "all methods": {"on_each_member's_sign": {"agree": 2, "disagree": 0}, "on_each_pair's_order": {"agree": 1, "disagree": 0}}, "HSE06 against r²SCAN": {"on_each_member's_sign": {"agree": 2, "disagree": 0}, "on_each_pair's_order": {"agree": 1, "disagree": 0}, "mean_difference": 0.0, "mean_absolute_difference_as_percent_of_the_mean_size": 3.9, "mean_absolute_difference_in_changes_between_members_as_percent_of_their_mean_size": 12.9}, "PBEsol against r²SCAN": {"on_each_member's_sign": {"agree": 2, "disagree": 0}, "on_each_pair's_order": {"agree": 1, "disagree": 0}, "mean_difference": 4.5, "mean_absolute_difference_as_percent_of_the_mean_size": 8.7, "mean_absolute_difference_in_changes_between_members_as_percent_of_their_mean_size": 22.6}}}]}